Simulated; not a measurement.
{"formula": "DyFeO3", "space_group": "Pnma", "property": "the electronic and static permittivities, Born charges and optical vibrations at Γ", "method": {"name": "the dielectric response, starting from the crystal as relaxed in PBE+U (U = 3.5 eV on Fe)", "program": "our DFT code", "run_in": "PBE+U", "as_run": ["Our DFT code calculated the response to a field and the vibrations at Γ by perturbation theory in PBE+U, for the relaxed crystal, in its magnetic order."], "by_quantity": ["birefringence: PBE+U, of the electrons alone, at long wavelengths; in size", "refractive index: PBE+U, of the electrons alone, at long wavelengths"], "in_general": "Perturbation theory gives the electronic permittivity and, except in most magnets, the Born charges. Where it can't take the ground state's functional, another stands in. Harmonic vibrations give the ions' part. Against measurements, r²SCAN's electronic permittivity was typically 5% off (HSE06's 2%), at worst 31% high or 66% low, and the top frequency 3%. Across 120 crystals, r²SCAN's static permittivity was typically 4% off below 20, and 21% above. Our DFT code gives the electrons' response and force constants. A repeat uses VASP. Our own scripts take slopes where runs give only forces or Berry phases, impose symmetry and sum rules, find the modes, and apply Gonze and Lee's formulas.", "caveats": ["Our PAW files hold the 4f electrons of Dy in the core, as those of a trivalent ion, so its 4f moments and levels are left out unless a method treats that shell by name."]}, "notes": ["Our DFT code calculated the response to a field and the vibrations at Γ by perturbation theory in PBE+U, for the relaxed crystal, in its magnetic order."], "values": {"electronic_permittivity": 6.29, "static_permittivity": 28.9, "refractive_index": 2.507, "birefringence": 0.078, "lowest_optical_vibration_at_Γ_in_cm⁻¹": 72, "highest_vibration_at_Γ_without_the_longitudinal_shift_in_cm⁻¹": 602, "highest_vibration_at_Γ_with_the_longitudinal_shift_in_cm⁻¹": 602}, "structure": {"cell": {"a": 5.648, "b": 7.704, "c": 5.318}, "sites": [["Dy", "4c", 0.0696, 0.25, 0.4797], ["Fe", "4a", 0, 0, 0], ["O", "4c", 0.4575, 0.25, 0.616], ["O", "8d", 0.1954, 0.5597, 0.6933]], "relaxed_in": "PBE+U (U = 3.5 eV on Fe)", "starting_structure": "a measured one from the Crystallography Open Database"}, "notes_on_the_results": {"notes": ["Electronic permittivity ε∞, with the ions held: 6.50 along a, 6.11 along b and 6.25 along c, with a mean of 6.29. Well below the gap and above the vibrations, the mean gives a refractive index of 2.507, and the birefringence is 0.078.", "Born charges in e, as means over directions: Dy +3.87 (principal values +3.58, +3.77 and +4.24), Fe +4.04, O1 −2.64 (principal values −3.24, −2.79 and −1.91), O2 −2.63 (principal values −3.43, −2.35 and −2.12).", "Static permittivity, with the ions free and the cell held: 27.1 along a, 30.6 along b and 29.0 along c, with a mean of 28.9. Of the 22.6 that the ions add to the mean, 3.80 comes from the vibration at 143 cm⁻¹ (kinetic energy 57% O, 27% Dy and 17% Fe), 3.34 from that at 293 cm⁻¹ (51% Fe and 48% O) and 2.88 from that at 234 cm⁻¹ (71% Fe and 26% O). The lowest vibration that adds 0.1 or more is at 106 cm⁻¹ (79% Dy and 18% Fe), and adds 0.14. The polar vibrations' mean frequency, weighted by what each adds and taken over inverse squares, is 209 cm⁻¹.", "Optical vibrations at Γ, without the longitudinal shift, run from 72 to 602 cm⁻¹, and number 57. The lowest one's kinetic energy is 78% Dy and 13% O, and the highest one's 100% O. With the field that a long polar wave brings, the polar vibrations reach 601 cm⁻¹ at most, so the highest frequency is still the 602 of one that isn't polar."]}, "run_times": {"this_calculation": ["Our DFT code, PBE+U DFPT Γ-point phonons, permittivity and Born charges with their ground state (20 atoms, 72 k-points, 288-point k-mesh for the field's response in a reduced basis, spin-polarised): 14 min on 16 vCPUs (AMD EPYC)."]}}